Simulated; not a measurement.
{"formula": "Sr3Pt3Al", "space_group": "Cmcm", "property": "Bader charges", "method": {"name": "r²SCAN, with Bader's analysis of the density", "program": "our DFT code", "known_error": "In our tests on over 100 crystals, our DFT code's and VASP's mean charges of an element differed by 0.01 e in the median, and by about 0.3 e at most, in perchlorates, where our DFT code's match a calculation with all the electrons."}, "notes": ["Sites are numbered by element in the order of the structure's list, and are given only where an element's atoms differ by 0.05 e or more.", "A Bader charge is not an oxidation state: in a salt it's usually smaller, and in an alloy it also counts how the atoms share the space.", "Our own script averages the atoms' charges, and gives any maximum of the density on a bond between two like atoms of a non-metal or metalloid to those atoms.", "Electrons between the atoms, as in an electride, count as an atom's unless the density has a maximum there.", "The values leave out spin–orbit coupling."], "structure": {"cell": {"a": 4.238, "b": 11.303, "c": 14.492}, "sites": [["Sr", "4c", 0, 0.0028, 0.25], ["Sr", "8f", 0, 0.2791, 0.607], ["Pt", "4c", 0, 0.3125, 0.25], ["Pt", "8f", 0, 0.4313, 0.0823], ["Al", "4a", 0, 0, 0]], "relaxed_in": "r²SCAN", "starting_structure": "a calculated one from the Alexandria database"}, "values": {"mean_charges_e": {"Sr": 1.32, "Pt": -1.78, "Al": 1.38}, "charges_of_unlike_sites_e": {"Pt1": -1.51, "Pt2": -1.92}, "mean_basin_volumes_Å3": {"Sr": 19.9, "Pt": 33.3, "Al": 13.8}}, "ground_state": {"method": "r²SCAN", "program": "our DFT code", "energy_above_hull_meV_per_atom": 29, "magnetic_order": "none"}, "run_times": {"this_property": ["Our DFT code, r²SCAN single point with Bader charges (14 atoms, 288 k-points): 17 s on 16 vCPUs (AMD EPYC)."]}}